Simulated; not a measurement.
{"formula": "K7BiO2", "space_group": "Cmmm", "property": "relaxed structure and formation energy", "method": {"name": "r²SCAN+rVV10", "program": "dft"}, "notes": ["A learned potential took the relaxation's first steps, and DFT finished it. No distortion of lower symmetry was looked for, except any that an order of spins or orbitals brings, so the crystal may be unstable against one.", "The values with spin–orbit coupling rest on a further run, with no atom moved. All the others leave it out.", "The hull is built from a list of measured and predicted phases of these elements, in the same method. Most of those were relaxed by a learned potential and then loosely by DFT, which in a few left the potential's cell as it was.", "Without spin–orbit coupling, which lowers free atoms of Tl, Pb, Bi and Po, the cohesive energy is too high.", "A label such as K1 counts that element's sites, in the structure's order.", "The formation energy is relative to bcc K, rhombohedral Bi and O₂ molecules.", "Our list of phases has no other structure of this formula, so none was compared.", "Its two gaps alone don't show whether spin–orbit coupling has inverted the bands.", "Without spin–orbit coupling, the gap in r²SCAN+rVV10 of a compound of Pb, Bi or Po can be far wider than the real one, as it is in PbTe and Bi₂Te₃."], "caution": "Some of these results are doubtful; see the notes after them.", "structure": {"cell": {"a": 8.225, "b": 13.677, "c": 5.428}, "sites": [["K", "2a", 0, 0, 0], ["K", "4j", 0, 0.2016, 0.5], ["K", "8p", 0.1847, 0.3556, 0], ["Bi", "2c", 0.5, 0, 0.5], ["O", "4i", 0, 0.1921, 0]], "relaxed_in": "r²SCAN+rVV10", "before_relaxation": {"source": "a calculated one from the Alexandria database", "space_group": "Cmmm", "cell": {"a": 8.534, "b": 13.989, "c": 5.488}, "sites": [["K", "2a", 0, 0, 0], ["K", "4j", 0, 0.2024, 0.5], ["K", "8p", 0.1848, 0.3558, 0], ["Bi", "2c", 0.5, 0, 0.5], ["O", "4i", 0, 0.1916, 0]]}}, "values": {"formation_energy_eV_per_atom": -0.877, "energy_above_hull_meV_per_atom": 54, "cohesive_energy_eV_per_atom": 2.35, "band_gap_eV": 0.06, "gap_is_direct": false, "least_direct_gap_eV": 0.07, "density_g_per_cm3": 2.8, "volume_Å3_per_atom": 30.53, "magnetic_order": "none", "formation_energy_with_spin_orbit_eV_per_atom": -0.875, "band_gap_with_spin_orbit_eV": 0.05, "least_direct_gap_with_spin_orbit_eV": 0.08, "dimensions_of_bonding": 3, "is_polar": false, "nearest_neighbours_Å": {"K–O": 2.63, "K–Bi": 3.68}, "neighbours": {"K1": "2 O at 2.63 Å (180° apart)", "K2": "2 O at 2.72 Å (175° apart), 10 K (4 at 3.76, 4 at 3.83 and 2 at 3.87 Å) and 1 Bi at 4.08 Å", "K3": "2 O at 2.67 and 2.70 Å (110° apart), 3 K (1 at 3.04, 1 at 3.08 and 1 at 3.26 Å) and 2 Bi at 3.68 Å", "Bi": "10 K (8 at 3.68 and 2 at 4.08 Å)", "O": "7 K at 2.63 to 2.72 Å [OK₇ pentagonal bipyramid]"}, "lowest_mixture_of_other_formulas": [{"formula": "K2O", "space_group": "Fm-3m", "share_of_atoms": 0.6, "formation_energy_eV_per_atom": -1.214, "structure_is_from": "the Materials Project"}, {"formula": "K3Bi", "space_group": "P6_3/mmc", "share_of_atoms": 0.4, "formation_energy_eV_per_atom": -0.507, "structure_is_from": "the Materials Project"}], "energy_above_that_mixture_meV_per_atom": 54}, "notes_on_the_results": {"notes": ["With a gap as narrow as this crystal's, r²SCAN+rVV10 can put the wrong valley lowest, as it does in Ge.", "The relaxed crystal is itself among the listed phases, one from Alexandria.", "No moments survive from a start with parallel spins.", "The band gap is indirect, from the zone-boundary point k = (0, 1, 0) to Γ. The least direct gap lies at Γ. Here k is in the reciprocal axes of the conventional cell."], "on_the_method": {"known_error": "On compounds with a large volume per atom in our tests, it missed measured formation enthalpies by 0.06 eV per atom and volumes by 1.7% on average. Its competing phases and elements may have used any of our builds. Put on one zero, their energies agreed within 0.13 meV per atom in nine of ten, but about one magnetic run in fifty ended in another state."}}, "run_times": {"relaxation_and_ground_state": ["The learned potential PET-MAD, first guess at the structure, which DFT may not use (10 atoms): 16 s on 4 vCPUs (AMD EPYC).", "r²SCAN+rVV10 single point, 3 runs (10 atoms): from 8 s (120 k-points, light settings) to 13 s (45 k-points, spin-polarised) on 4 vCPUs (Intel Xeon), summing to 33 s.", "r²SCAN+rVV10 single point, 2 runs (10 atoms): 5 s (120 k-points, spin-polarised, light settings) and 10 s (300 k-points) on 16 vCPUs (Intel Xeon).", "r²SCAN+rVV10 relaxation (10 atoms, 120 k-points, 5 steps): 7 s on 16 vCPUs (Intel Xeon).", "r²SCAN+rVV10 single point with band energies (10 atoms, 160 k-points, bands at 141 k-points): 8 s on 16 vCPUs (Intel Xeon).", "r²SCAN+rVV10 single point with band energies (10 atoms, 160 k-points, bands at 8 k-points): 19 s on 4 vCPUs (Intel Xeon).", "r²SCAN+rVV10+SOC single point with band energies, 2 runs (10 atoms, 90 k-points): 11 s (bands at 12 k-points) and 16 s (with a search for the band edges over many further k-points) on 16 vCPUs (Intel Xeon).", "Together these used 20 vCPU-minutes."]}}